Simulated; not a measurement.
{"formula": "Nb2O5", "space_group": "C2/c", "property": "point defect", "of": {"defect": "P on Nb's site"}, "method": {"name": "DD-RSH-CAM supercell at one k-point, with the atoms relaxed from where r²SCAN left them after a search in PBEsol, and corrected for its size, with r²SCAN's changes of energy in a larger supercell of 168 atoms", "program": "VASP 6.6.1, with our DFT code for the band gap and the permittivities, and pydefect 0.10.1 for the correction", "known_error": "This sort of defect wasn't checked systematically, but donors' levels deeper than 0.1 eV were 0.4 eV from measured ones on average, and anion vacancies' 0.2 eV; those tests had no larger supercell and no relaxation in the hybrid. This method failed a later check on impurities of many sorts, though it would have passed without the cases in Ge. It missed 6 of 24 measured levels, and we allowed at most a fifth. With each missed one put at a band edge, it was off by 19% of the gap on average, and a guess of mid-gap by 28%. That leaves out 82 more, which it hadn't settled or hadn't been run for. Of the 17 in hosts other than Ge it missed 3, and was off by 14%, against that guess's 25%."}, "notes": ["Charges from +4 to −2 were calculated, in a supercell of 70 atoms whose images lie 9.7 Å apart. There, at one mean-value k-point, away from Γ, VASP relaxed 77 defect structures with PBEsol, and then, with r²SCAN, the best at each charge that the defect held. A relaxation stops, often at its first step in the second functional, once it is predicted to gain under 4 meV more in the first or 8 meV in the second, and that gain is counted. One that runs out of steps may have up to 50 meV left. The size correction (after Kumagai and Oba) uses a static permittivity of 17 to 58 by axis.", "An electron that might trap itself beside it wasn't sought. This P has no valence electron left to give once the defect's charge is 0, so at +2 and +4 the further holes are on the host's atoms. Only the nearest neighbours are listed, so longer bonds may be left out.", "The remaining notes are on the crystal's structure and ground state.", "In a wide-gap oxide of Ti, V, Nb, Ta, Mo or W, the gap in r²SCAN is typically 0 to 15% below the measured edge of absorption, by our tests."], "caution": "Some of these results are doubtful; see the notes after them.", "values": {"host_band_gap_eV": 4.9, "stable_charges": [4, 2, 0, -2], "transition_levels": [{"charges": "+4/+2", "above_valence_band_eV": 2.02, "below_conduction_band_eV": 2.88}, {"charges": "+2/0", "above_valence_band_eV": 2.29, "below_conduction_band_eV": 2.61}, {"charges": "0/-2", "above_valence_band_eV": 4.63, "below_conduction_band_eV": 0.28}]}, "structure": {"cell": {"a": 12.795, "b": 4.893, "c": 5.579, "beta": 104.56}, "sites": [["Nb", "8f", 0.1403, 0.2423, 0.251], ["O", "4e", 0, 0.1058, 0.25], ["O", "8f", 0.1099, 0.4453, 0.9733], ["O", "8f", 0.2055, 0.07, 0.6281]], "relaxed_in": "r²SCAN", "starting_structure": "a measured one from the Crystallography Open Database"}, "ground_state": {"method": "r²SCAN", "program": "our DFT code", "energy_above_hull_meV_per_atom": 0, "magnetic_order": "none"}, "notes_on_the_results": {"notes": ["VASP then relaxed the perfect cell and eight of the defect's structures in DD-RSH-CAM, on the same lattice. The perfect cell's atoms moved by up to 0.09 Å, which gained 0.52 eV, and the defect's structures were given the same moves beforehand. The valence-band top is the perfect cell's highest level, moved by r²SCAN's step from its k-point to the true top. The gap of 4.90 eV is DD-RSH-CAM's by our DFT code on r²SCAN's structure, plus the 0.04 eV by which relaxing widened it at the cell's k-point. DD-RSH-CAM's share of exact exchange falls from 100% at short range to 18% at long range, which is the inverse of the crystal's electronic permittivity, and is half way between at 0.3 Å. Where a band edge is made of d levels whose shell isn't full, DD-RSH-CAM's gap can be far too wide: by 1 to 3 eV in the monoxides from MnO to NiO (Liu et al., 2020, J. Phys.: Condens. Matter 32, 015502). In our tests it is 0.7 eV too wide in TiO₂, whose shell is empty, and in LiCoO₂, whose cobalt has no moment, it is 6.5 eV where HSE06 gives 4.2.", "With r²SCAN, VASP also relaxed the states that are stable or nearly so in a larger supercell, of 168 atoms whose images lie 12.8 Å apart, and corrected them likewise. That changed their energies by +0.52 eV at +4, +0.39 eV at +3, +0.25 eV at +2, +0.05 eV at +1, +0.01 eV at 0, +0.02 eV at −1 and +0.09 eV at −2. DD-RSH-CAM wasn't run in that cell, and its energies at those charges are given the same changes. A still larger cell might move a level by up to as much again, either way.", "As the Fermi level rises through the gap, the defect's charge goes from +4 to +2, then 0, then −2. (+4/+2) lies 2.02 eV above the valence-band top and 2.88 eV below the conduction-band bottom. It takes more than one electron at once (negative U), and there the charge +3 lies 0.78 eV higher. (+2/0) lies 2.29 eV above the valence-band top and 2.61 eV below the conduction-band bottom. It takes more than one electron at once (negative U), and there the charge +1 lies 0.42 eV higher. (0/−2) lies 4.63 eV above the valence-band top and 0.28 eV below the conduction-band bottom. It takes more than one electron at once (negative U), and there the charge −1 lies 0.31 eV higher.", "Counting from the valence-band top, the study from r²SCAN's energies, in HSE06's gap of 4.1 eV, has (+4/+2) at 1.18 eV; (+2/0) at 1.48 eV; (0/−2) at 3.92 eV. That puts (+4/+2) 2.88 eV, (+2/0) 2.59 eV and (0/−2) 0.14 eV below HSE06's conduction-band bottom.", "At a charge of 0, it has 4 O at 1.50 to 1.60 Å, where Nb had 5 O at 1.78 to 2.12 Å (of which 1 O is now 2.86 Å away), and lies 0.5 Å off the site, and one O atom has moved 0.8 Å towards the defect's site. At a charge of −2, it has 3 O at 1.56 to 1.66 Å, where Nb had 5 O at 1.78 to 2.12 Å (of which 2 O are now 2.61 to 2.72 Å away), and lies 0.5 Å off the site. At a charge of +2, it has 4 O at 1.49 to 1.62 Å, where Nb had 5 O at 1.78 to 2.12 Å (of which 1 O is now 2.49 Å away), and lies 0.6 Å off the site, and one O atom has moved 1.3 Å towards the defect's site, and two O have formed a bond of 1.43 Å. At a charge of +4, it has 4 O at 1.50 to 1.62 Å, where Nb had 5 O at 1.78 to 2.12 Å (of which 2 O are now 2.47 to 2.90 Å away), and lies 0.9 Å off the site, and 2 O atoms have moved 1.2 to 1.4 Å off their sites, and two O have formed a bond of 1.39 Å.", "The defect's own relaxation in DD-RSH-CAM gained 0.11 eV at +4, 0.32 eV at +3, 0.08 eV at +2, 0.18 eV at +1, 0.12 eV at 0, 0.15 eV at −1 and 0.12 eV at −2.", "The following capture's numbers are only for information, and aren't settled, since one of its two states isn't counted as stable. At a charge of +1 the defect can capture a hole from the valence-band top, which frees 2.71 eV. Its luminescence isn't settled, since the run at a charge of +2 with the atoms held didn't finish. This capture is at the level (+2/+1), 2.71 eV above the valence-band top and 2.19 eV below the conduction-band bottom. That isn't among the levels above, since the state at a charge of +1 misses being stable by 0.42 eV where it comes nearest. In that state, with one unpaired electron and 74% of the atoms' spin on one O, it has 4 O at 1.48 to 1.58 Å, where Nb had 5 O at 1.78 to 2.12 Å (of which 1 O is now 2.88 Å away), and lies 0.7 Å off the site, and one O atom has moved 1.0 Å towards the defect's site.", "That near the conduction-band bottom, and at so high a charge, (0/−2) may not lie in the gap at all, given the error of the correction for the cell's size.", "In the study in r²SCAN, but for the move of the valence-band top to HSE06's, the last hole at a charge of +4 is bound hardly more deeply, if at all, than one that traps itself in the perfect crystal, which gains 0.43 eV with its self-interaction avoided. So it may belong or pass to the host, and that charge may not be stable.", "The functionals r²SCAN, HSE06 and DD-RSH-CAM agree that this defect can turn positive (a donor level) or negative (an acceptor level), and that it is stable at a charge of +4, +2, 0 and −2. A level counts here however deep it is, and needn't dope the crystal. Of the levels that can be compared, (+4/+2) differs most: r²SCAN, HSE06 and DD-RSH-CAM put it 29%, 33% and 41% of the way up their gaps, and differ by 12% of the gap. These results aren't independent: each hybrid starts from r²SCAN's structures and spins and tries no other charge, and r²SCAN takes HSE06's band edges."]}, "run_times": {"this_property": ["Our DFT code, r²SCAN DFPT permittivity and Born charges with their ground state (14 atoms, 60 k-points, further k-points of its own for the field's response): 11 s on 16 vCPUs (AMD EPYC).", "Our DFT code, RPA@r²SCAN dielectric matrix at one q-point with its ground state (14 atoms, 6 k-points, 705 empty bands, 150 eV screening cutoff): 11 s on 16 vCPUs (AMD EPYC).", "Our DFT code, DD-RSH-CAM single point (14 atoms, 36 k-points): 30 s on 16 vCPUs (AMD EPYC).", "Our DFT code, DD-RSH-CAM's screened stand-in single point with band energies (14 atoms, 36 k-points, bands at 7 k-points): 64 s on 16 vCPUs (AMD EPYC).", "Our DFT code, r²SCAN single point (14 atoms, 60 k-points): 4 s on 4 vCPUs (AMD EPYC).", "Our DFT code, HSE06 single point with band energies (14 atoms, 36 k-points, bands at 7 k-points): 54 s on 16 vCPUs (AMD EPYC).", "Our DFT code, r²SCAN single point with band energies (14 atoms, 120 k-points, bands at 4 k-points): 5 s on 4 vCPUs (AMD EPYC).", "Our DFT code, r²SCAN DFPT Γ-point phonons, permittivity and Born charges with their ground state (14 atoms, 60 k-points, further k-points of its own for the field's response): 16 s on 16 vCPUs (AMD EPYC).", "pydefect, finite-size charge corrections, 110 runs: 1 to 8 s each on 4 vCPUs, summing to 5.0 min.", "Its runs, timed or not, include those on the perfect crystal, and the semilocal search for the defect's structures."]}}